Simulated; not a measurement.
{"title": "H* + H* → H₂(g), at two bonded surface atoms (Ga–H and N–H) on Al₀.₂₅Ga₀.₇₅N(10-10)", "sort": "recombinative desorption", "process": "epitaxy on Al₀.₂₅Ga₀.₇₅N from the vapour, or its doping, pretreatment or contamination", "equation": "H* + H* → H₂(g)", "surface": "Al₀.₂₅Ga₀.₇₅N(10-10): the unreconstructed m-plane. It is clean but for the reacting site. The site is two bonded surface atoms (Ga and N), which each bear H. In the equation, * marks a group on the surface.", "series": [{"series": "recombinative desorption, as the crystal changes (reaction: H* + H* → H₂(g); face: (10-10); cover of the other sites: none; site: two bonded surface atoms)", "what_changes": "the crystal", "here": "Al₀.₂₅Ga₀.₇₅N, at two bonded surface atoms (Ga–H and N–H)"}, {"series": "recombinative desorption, as the reaction changes (crystal: Al₀.₂₅Ga₀.₇₅N; face: (10-10); cover of the other sites: none; site: two bonded surface atoms)", "what_changes": "the reaction", "here": "H* + H* → H₂(g), at two bonded surface atoms (Ga–H and N–H)"}], "method": {"slab": "The slab has 6 atomic layers, and was built at the weighted mean of the r²SCAN+rVV10 lattice constants of GaN and AlN. Its atoms are in one fixed random arrangement, apart from the site's, and other arrangements would give other values. Its lowest two layers are held, as is the underside's ending of H. The top's reconstruction and cover were chosen, and weren't tested against others. For this record DFT relaxed all but the 48 held atoms of the slab's 114 (Al₁₁Ga₃₇N₄₈H₁₈), in a periodic cell of 12.63 by 10.25 Å at 90° (1.29 nm²) that is 22.5 Å high.", "dft": "Plane-wave PAW DFT in our DFT code, with a cutoff of 510 eV (around which the plane waves fade out), a 2×2 mesh of k-points shifted from Γ by 0.5 and 0.5 of a step, Gaussian smearing of 0.02 eV and a dipole correction. Each gas is one molecule in a box, at the same cutoff. Structures were converged on r²SCAN+rVV10's own forces, to 0.03 eV/Å unless a doubt says otherwise, by our optimiser, in which a learned potential only chooses the next point. Each energy is then a single point with a search for lower electronic states, magnetic ones included. The values in HSE06-D3(BJ), rev-vdW-DF2, RPBE and ωB97M-V are such single points on r²SCAN+rVV10's structures, and not those methods' own minima or saddles. RPBE has no dispersion term, so can put a state that dispersion binds, as it does a large adsorbed molecule, far too high.", "search": "Paths were searched with the potential PET-MAD (PET-MAD-S 1.6, learned from r²SCAN without spin), with D3(BJ) added. From 1 choice of reacting atoms it relaxed 95 poses with the bonds half made, tried to climb from 1 of them to saddles, and drove the bonds from 10 other starts, and found 11 paths, repeats included. One of the lowest paths was then tried in DFT. Each saddle has a negative curvature in DFT, and was followed down on both sides. A lower path, or another reaction altogether, may exist.", "zero_point_terms": "They are harmonic, from the vibrations of 8 atoms at and around the reacting bonds, with all the others held. Each is for r²SCAN+rVV10's own states, and needn't suit a method whose value is between others.", "warnings": "The optimiser's points go through the program's interface for dynamics, which can warn of a trajectory's energy whenever the search jumps to an unrelated structure. A real change of electronic state at a given structure shows against its single point, and is then listed as a doubt."}, "known_errors": ["This sort of step missed our check against measurements. Against 6 measured barriers to the desorption of H₂ from Si, Ge and diamond, and of HCl and HBr from Ge, with zero-point terms added and the lowest of our mechanisms for each, r²SCAN+rVV10 was off by 0.33 eV on average (15% of their mean size), and too high in 4. On the same structures the error was 0.34 eV (15%) in HSE06-D3(BJ), 0.43 eV (19%) in rev-vdW-DF2, 0.49 eV (21%) in RPBE. Of 8 differences over 0.3 eV between those cases, r²SCAN+rVV10 had the right sign in 8, and was off by 0.63 eV (39%) on average. Most of the references rest on desorption peaks with an assumed prefactor, and are uncertain by about 15%. The largest misses, on diamond, are each for one mechanism. ", "In 94 random steps of this kind, a second search with two to four times the tries found a path more than 0.1 eV lower, or one with no barrier, in 6, where barriers averaged 1.0 eV. Six slower ones hadn't ended, and neither search can find a mechanism that wasn't among its routes.", "On our structures, mostly of non-metals, VASP's single points repeated 133 of r²SCAN+rVV10's barriers to 0.008 eV on average (1% of their mean size), and 159 reaction energies to 0.012 eV (1%). A finer k-mesh moved such values by under 0.01 eV on average (under 1%), and by 0.17 eV at most.", "Energies are electronic ones, extrapolated to no smearing, with no zero-point, thermal or entropy terms and no spin–orbit coupling. They hold for this slab and coverage, and the slab's size wasn't varied for this case."], "reacting_bonds": {"site_and_mechanism": "the two groups join and leave", "bonds_to_form": ["H113–H114"], "bonds_to_break": ["Ga2–H113", "N6–H114"]}, "outcome": "One saddle was found on the path.", "values": [{"quantity": "barrier", "definition": "The energy of the saddle less that of the surface before the step.", "eV": {"r²SCAN+rVV10": 2.49, "HSE06-D3(BJ)": 2.54, "rev-vdW-DF2": 2.41, "RPBE": 2.42, "ωB97M-V": 2.69}, "agreement": "The slab's 4 methods with dispersion span 0.28 eV, or 11% of r²SCAN+rVV10's value.", "zero_point_term_to_add_eV": {"r²SCAN+rVV10": -0.15}}, {"quantity": "reverse barrier", "definition": "The energy of the saddle less that of the path's end.", "eV": {"r²SCAN+rVV10": 0.69, "HSE06-D3(BJ)": 0.68, "rev-vdW-DF2": 0.74, "RPBE": 0.77, "ωB97M-V": 0.83}, "agreement": "The slab's 4 methods with dispersion span 0.15 eV, or 22% of r²SCAN+rVV10's value.", "zero_point_term_to_add_eV": {"r²SCAN+rVV10": -0.02}}, {"quantity": "reaction energy", "definition": "The energy of the products apart less that of the surface before the step. It's negative where the step releases energy. The surface after is the lowest of 2 relaxed forms.", "eV": {"r²SCAN+rVV10": 1.97, "HSE06-D3(BJ)": 2.05, "rev-vdW-DF2": 1.79, "RPBE": 1.61, "ωB97M-V": 2.05}, "agreement": "The slab's 4 methods with dispersion agree on the sign, and span 0.26 eV, or 13% of r²SCAN+rVV10's value. RPBE, without dispersion, has the same sign as r²SCAN+rVV10.", "zero_point_term_to_add_eV": {"r²SCAN+rVV10": -0.24}}, {"quantity": "reaction energy before anything leaves", "definition": "The energy of the path's end less that of the surface before the step.", "eV": {"r²SCAN+rVV10": 1.8, "HSE06-D3(BJ)": 1.85, "rev-vdW-DF2": 1.67, "RPBE": 1.65, "ωB97M-V": 1.86}, "agreement": "The slab's 4 methods with dispersion agree on the sign, and span 0.19 eV, or 11% of r²SCAN+rVV10's value. RPBE, without dispersion, has the same sign as r²SCAN+rVV10.", "zero_point_term_to_add_eV": {"r²SCAN+rVV10": -0.13}}, {"quantity": "desorption energy of what leaves", "definition": "The energy of the products apart less that of the path's end. It includes the surface's relaxation afterwards, and no barrier to it was searched for.", "eV": {"r²SCAN+rVV10": 0.17, "HSE06-D3(BJ)": 0.19, "rev-vdW-DF2": 0.11, "RPBE": -0.04, "ωB97M-V": 0.19}, "agreement": "The slab's 4 methods with dispersion agree on the sign, and span 0.08 eV, or 47% of r²SCAN+rVV10's value. RPBE, without dispersion, has the opposite sign to r²SCAN+rVV10.", "zero_point_term_to_add_eV": {"r²SCAN+rVV10": -0.11}}], "rate_constants": {"about": "log₁₀ of rates in s⁻¹ over one saddle at one site, by harmonic transition-state theory. Each takes its method's energies, and r²SCAN+rVV10's quantum vibrations of the atoms that the zero-point terms cover, with those under 50 cm⁻¹ raised to that. The spread is that of the methods with dispersion. It isn't the whole error, since tunnelling, other paths, anharmonic motion and the other atoms' entropy are left out. None is given where a barrier is too low for the theory, or from a molecule that the method binds by under 3kT. They haven't been checked against measurements, and aren't rates of growth or etching.", "tables": [{"of": "From the surface before the step over the saddle.", "rates": [{"celsius": 700, "log10_per_second": {"r²SCAN+rVV10": 1.1, "HSE06-D3(BJ)": 0.9, "rev-vdW-DF2": 1.5, "RPBE": 1.5, "ωB97M-V": 0.1}, "spread_in_decades": 1.4}, {"celsius": 900, "log10_per_second": {"r²SCAN+rVV10": 3.2, "HSE06-D3(BJ)": 3.0, "rev-vdW-DF2": 3.6, "RPBE": 3.5, "ωB97M-V": 2.4}, "spread_in_decades": 1.2}, {"celsius": 1100, "log10_per_second": {"r²SCAN+rVV10": 4.7, "HSE06-D3(BJ)": 4.5, "rev-vdW-DF2": 5.0, "RPBE": 5.0, "ωB97M-V": 4.0}, "spread_in_decades": 1.0}]}]}, "states": {"about": "All of these are r²SCAN+rVV10's, unless a key names another method. An atom's number is its place in the cell, and a bonded neighbour is any atom within about 1.3 times the sum of the covalent radii, which at a saddle can be a mere contact. Energies count from the surface before the step, with any arriving gas far away. An imaginary wavenumber is from DFT's curvature along a direction that the optimiser's model gave, so its size is a lower limit. Stiff vibrations are the harmonic ones above 1300 cm⁻¹, of the atoms around the reacting bonds alone. A slab's gap and edges are those of the whole thin slab at its k-points, surface states and underside included, so they aren't the material's own. Those points omit Γ, so they can overstate even the slab's gap, and serve only to compare states. Where a molecule has no bound empty level, its LUMO is a state of its box. The dipole is the whole cell's, and is positive where its positive end is on top.", "in_order": [{"state": "the surface before the step", "is": "a minimum", "energy_eV": 0.0, "lengths_Å": {"H113–H114": 2.76, "Ga2–H113": 1.55, "N6–H114": 1.02}, "stiff_vibrations_per_cm": [1989, 3452], "bonded_neighbours_Å": {"Ga2": "H113 1.55, N23 1.97, N22 1.97, N6 1.98", "N6": "H114 1.02, Al27 1.88, Ga26 1.93, Ga2 1.98", "H113": "Ga2 1.55", "H114": "N6 1.02"}, "bader_charges_e": {"Ga2": 1.51, "N6": -1.67, "H113": -0.38, "H114": 0.36}, "gap_eV": {"r²SCAN+rVV10": 2.83, "HSE06-D3(BJ)": 3.65}, "band_edges_from_the_vacuum_eV": {"r²SCAN+rVV10": {"highest_filled": -5.85, "lowest_empty": -3.02}, "HSE06-D3(BJ)": {"highest_filled": -6.27, "lowest_empty": -2.63}}, "dipole_e_Å": 0.33}, {"state": "the path's start", "is": "a minimum", "energy_eV": 0.0, "lengths_Å": {"H113–H114": 2.76, "Ga2–H113": 1.55, "N6–H114": 1.02}}, {"state": "the saddle", "is": "a saddle", "energy_eV": 2.49, "lengths_Å": {"H113–H114": 0.94, "Ga2–H113": 1.87, "N6–H114": 1.57}, "angles_deg": {"Ga2–H113–H114": 71, "N6–H114–H113": 147}, "imaginary_wavenumber_per_cm": 1181, "stiff_vibrations_per_cm": [1599, 2000], "bonded_neighbours_Å": {"Ga2": "H114 1.80, H113 1.87, N6 1.89, N23 1.89, N22 1.90", "N6": "Al27 1.83, Ga26 1.88, Ga2 1.89", "H113": "H114 0.94, Ga2 1.87", "H114": "H113 0.94, Ga2 1.80"}, "bader_charges_e": {"Ga2": 1.64, "N6": -1.84, "H113": -0.32, "H114": 0.27}, "gap_eV": {"r²SCAN+rVV10": 2.84, "HSE06-D3(BJ)": 3.66}, "dipole_e_Å": 0.34}, {"state": "the path's end", "is": "a minimum", "energy_eV": 1.8, "lengths_Å": {"H113–H114": 0.76, "Ga2–H113": 2.38, "N6–H114": 3.26}, "stiff_vibrations_per_cm": [4130], "bonded_neighbours_Å": {"Ga2": "N6 1.81, N23 1.90, N22 1.90", "N6": "Ga2 1.81, Ga26 1.88, Al27 1.83", "H113": "H114 0.76", "H114": "H113 0.76"}, "bader_charges_e": {"Ga2": 1.58, "N6": -1.83, "H113": 0.06, "H114": -0.05}, "gap_eV": {"r²SCAN+rVV10": 2.84, "HSE06-D3(BJ)": 3.66}, "dipole_e_Å": 0.41}, {"state": "the surface after the step", "is": "a minimum", "bonded_neighbours_Å": {"Ga2": "N6 1.80, N23 1.90, N22 1.90", "N6": "Ga2 1.80, Ga26 1.88, Al27 1.83"}, "bader_charges_e": {"Ga2": 1.55, "N6": -1.82}, "gap_eV": {"r²SCAN+rVV10": 2.8, "HSE06-D3(BJ)": 3.61}, "band_edges_from_the_vacuum_eV": {"r²SCAN+rVV10": {"highest_filled": -5.89, "lowest_empty": -3.09}, "HSE06-D3(BJ)": {"highest_filled": -6.3, "lowest_empty": -2.68}}, "dipole_e_Å": 0.32}, {"state": "the leaving gas", "is": "a molecule of H₂", "lengths_Å": {"H113–H114": 0.74}, "stiff_vibrations_per_cm": [4429], "bonded_neighbours_Å": {"H113": "H114 0.74", "H114": "H113 0.74"}, "bader_charges_e": {"H113": 0.0, "H114": 0.0}, "homo_lumo_gap_eV": {"r²SCAN+rVV10": 10.91, "HSE06-D3(BJ)": 11.48}}]}, "structures": {"about": "Positions in Å of the reacting groups and the atoms that hold them, with the vacuum along +z. The slab is periodic in its plane, so two bonded atoms may be printed a cell apart. The minima and saddles are r²SCAN+rVV10's.", "the path's start": "Ga2 4.74 2.49 13.99; N6 4.79 4.46 13.80; N22 3.19 1.94 12.92; N23 6.29 1.86 12.96; Ga26 3.15 5.06 12.99; Al27 6.35 5.08 12.95; H113 4.71 2.11 15.49; H114 4.79 4.78 14.77", "the saddle": "Ga2 4.75 2.60 13.68; N6 4.79 4.49 13.82; N22 3.16 1.91 12.91; N23 6.33 1.84 12.95; Ga26 3.18 5.08 13.04; Al27 6.31 5.09 13.00; H113 4.74 2.81 15.54; H114 4.76 3.66 15.14", "the path's end": "Ga2 4.75 2.68 13.64; N6 4.79 4.48 13.83; N22 3.17 1.91 12.91; N23 6.32 1.84 12.96; Ga26 3.19 5.07 13.05; Al27 6.31 5.09 13.01; H113 4.71 1.22 15.52; H114 4.68 1.91 15.83"}, "run_times": ["relaxations with the learned potential PET-MAD and D3(BJ) (114 atoms): 47 s on 8 vCPUs (AMD EPYC).", "search for the step's paths with the learned potential PET-MAD and D3(BJ) (114 atoms): 1,156 s on 16 vCPUs (AMD EPYC).", "r²SCAN+rVV10 relaxation in our DFT code, with the learned potential PET-MAD choosing the steps, 3 runs (112 to 114 atoms): 52 to 151 s each on 16 vCPUs (AMD EPYC, Intel Xeon).", "r²SCAN+rVV10 single point in our DFT code, with a search for lower electronic states, 7 runs (112 to 114 atoms): 91 to 277 s each on 16 vCPUs (AMD EPYC, Intel Xeon).", "r²SCAN+rVV10 search for saddles and their ends in our DFT code, with the learned potential PET-MAD choosing the steps (114 atoms): 553 s on 16 vCPUs (Intel Xeon).", "r²SCAN+rVV10 relaxation of a molecule in our DFT code, with the learned potential PET-MAD choosing the steps (2 atoms): 16 s on 8 vCPUs (AMD EPYC).", "r²SCAN+rVV10 single point of a molecule in our DFT code, with a search for lower electronic states (2 atoms): 51 s on 8 vCPUs (AMD EPYC).", "rev-vdW-DF2 single point of a molecule in our DFT code, with a search for lower electronic states (2 atoms): 24 s on 8 vCPUs (AMD EPYC).", "RPBE single point of a molecule in our DFT code, with a search for lower electronic states (2 atoms): 5 s on 8 vCPUs (AMD EPYC).", "HSE06-D3(BJ) single point of a molecule in our DFT code, with a search for lower electronic states (2 atoms): 18 s on 8 vCPUs (Intel Xeon).", "ωB97M-V single point of a molecule in our DFT code, with a search for lower electronic states (2 atoms): 28 s on 8 vCPUs (AMD EPYC).", "rev-vdW-DF2 single point in our DFT code, with a search for lower electronic states (114 atoms): 126 s on 16 vCPUs (Intel Xeon).", "RPBE single point in our DFT code, with a search for lower electronic states (114 atoms): 91 s on 16 vCPUs (AMD EPYC).", "HSE06-D3(BJ) single point in our DFT code, with a search for lower electronic states (114 atoms): 627 s on 16 vCPUs (AMD EPYC).", "ωB97M-V single point in our DFT code, with a search for lower electronic states (114 atoms): 4,497 s on 16 vCPUs (Intel Xeon).", "rev-vdW-DF2 single points on 3 structures in our DFT code, with a search for lower electronic states (114 atoms): 721 s on 16 vCPUs (Intel Xeon).", "RPBE single points on 3 structures in our DFT code, with a search for lower electronic states (114 atoms): 316 s on 16 vCPUs (AMD EPYC).", "HSE06-D3(BJ) single points on 3 structures in our DFT code, with a search for lower electronic states (114 atoms): 2,565 s on 16 vCPUs (Intel Xeon).", "ωB97M-V single points on 3 structures in our DFT code, with a search for lower electronic states (114 atoms): 10,140 s on 16 vCPUs (Intel Xeon).", "r²SCAN+rVV10 force constants by finite differences in our DFT code, 4 runs (112 to 114 atoms): 595 to 1,821 s each on 16 vCPUs (AMD EPYC, Intel Xeon).", "r²SCAN+rVV10 force constants by finite differences in our DFT code (2 atoms): 22 s on 8 vCPUs (AMD EPYC)."]}